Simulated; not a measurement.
{"formula": "La2Au15Sn2", "space_group": "R-3m", "property": "Mössbauer parameters", "of": {"nucleus": "119Sn"}, "method": {"name": "r²SCAN", "program": "dft", "known_error": "In our tests its isomer shifts missed 27 measured ones by 0.12 mm/s on average, and its splittings were typically a quarter off, and too large for tin(II)."}, "notes": ["The parameters are for atoms at rest. Velocities are for the γ ray of 23.87 keV. The splitting has the sign of eQVzz, for the excited level's tabulated quadrupole moment Q of −132 mb (Stone, IAEA, INDC(NDS)-0833, 2021).", "The isomer shift is against CaSnO₃ or SnO₂, from the density at the nucleus by a straight line that is fitted to the measured shifts of 27 sites. How well it ranks similar crystals hasn't been tested.", "Spin–orbit coupling is left out, which can move the gradients at and beside Au and Sn. In our tests it moved some heavy elements' by next to nothing, and Bi's in Bi₂Se₃ by over half."], "structure": {"cell": {"a": 9.741, "c": 14.162}, "sites": [["La", "6c", 0, 0, 0.3469], ["Au", "9d", 0.5, 0, 0.5], ["Au", "18f", 0.3186, 0, 0], ["Au", "18h", 0.1608, 0.8392, 0.4888], ["Sn", "6c", 0, 0, 0.1007]], "relaxed_in": "r²SCAN", "starting_structure": "a calculated one from the Alexandria database"}, "values": {"sites": {"Sn": {"isomer_shift_mm_per_s": 2.39, "quadrupole_splitting_mm_per_s": 1.45, "Vzz_1e21_V_per_m2": -17.4, "asymmetry": 0, "Vzz_axis": "along c (towards a neighbouring Sn)"}}}, "ground_state": {"method": "r²SCAN", "program": "dft", "energy_above_hull_meV_per_atom": 53, "magnetic_order": "none"}, "notes_on_the_results": {"notes": ["By Löwdin's projections, Sn's valence shell holds 1.63 s and 2.87 p electrons, of which the p orbital along the axis of Vzz holds 0.98 electrons, and the two across it 0.95 each on average. These counts move charge from anions to cations, so they compare only between sites with like neighbours, and to about 0.03 electron. In our tests an imbalance of under 0.2 electron followed the gradient poorly. In a few test crystals an s electron was worth about +3.6 mm/s of shift, and a p electron −0.4."]}, "run_times": {"this_property": ["r²SCAN single point with electric field gradients, 2 runs (19 atoms): 21 s (256 k-points) and 50 s (9×9×9 k-mesh) on 16 vCPUs (Intel Xeon).", "r²SCAN single point (19 atoms, 256 k-points): 50 s on 16 vCPUs (Intel Xeon).", "Together these used 32 vCPU-minutes."]}}